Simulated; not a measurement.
{"formula": "ScPdPtCu", "space_group": "I-4m2", "property": "electric field gradients and quadrupole couplings", "method": {"name": "r²SCAN", "program": "our DFT code", "known_error": "These runs use's own PAW data, which differ from the ground state's."}, "notes": ["The gradients are for atoms at rest. Vzz is the tensor's principal value of largest size. A coupling is the size of eQVzz/h, for the isotope's tabulated quadrupole moment Q (Stone, IAEA, INDC(NDS)-0833, 2021).", "Spin–orbit coupling is left out, which can move the gradients at and beside Pt. In our tests it moved some heavy elements' by next to nothing, and Bi's in Bi₂Se₃ by over half.", "We haven't compared a gradient at Pt with measurement, so the known error doesn't cover it."], "caution": "Some of these results are doubtful; see the notes after them.", "structure": {"cell": {"a": 4.068, "c": 7.354}, "sites": [["Sc", "2a", 0, 0, 0], ["Pd", "2c", 0, 0.5, 0.25], ["Pt", "2d", 0, 0.5, 0.75], ["Cu", "2b", 0, 0, 0.5]], "relaxed_in": "r²SCAN", "starting_structure": "a calculated one from the Alexandria database"}, "values": {"sites": {"Sc": {"Vzz_1e21_V_per_m2": -1.97, "asymmetry": 0.0, "isotope": "45Sc", "quadrupole_coupling_size_MHz": 10.5, "highest_NQR_line_MHz": 2.24}, "Pd": {"Vzz_1e21_V_per_m2": 10.6, "asymmetry": 0.0, "isotope": "105Pd", "quadrupole_coupling_size_MHz": 169, "highest_NQR_line_MHz": 50.6}, "Pt": {"Vzz_1e21_V_per_m2": 22.0, "asymmetry": 0.0, "Vzz_axis": "along c"}, "Cu": {"Vzz_1e21_V_per_m2": -4.65, "asymmetry": 0.0, "isotope": "63Cu", "quadrupole_coupling_size_MHz": 24.7, "highest_NQR_line_MHz": 12.4}}}, "ground_state": {"method": "r²SCAN", "program": "our DFT code", "energy_above_hull_meV_per_atom": 33, "magnetic_order": "none"}, "notes_on_the_results": {"notes": ["By Löwdin's projections in our DFT code, Pt's d orbitals hold 9.11 electrons, and dxy + dx²−y² − (dxz + dyz)/2 − dz² is +0.02, with z along the axis of Vzz. These counts move charge from anions to cations, so they compare only between sites with like neighbours, and to about 0.03 electron. A positive imbalance makes Vzz more positive, but uneven p orbitals, which aren't counted, often outweigh it.", "The gradient at Pd and Pt is what is left of large parts that cancel. In our repeats of gradients over 0.3 × 10²¹ V/m² that passed our other checks, our DFT code's and VASP's sizes differed by over a quarter at 3 of 36 sites of Pd.", "At Sc, Pd and Cu, a coarser mesh of k-points may change the gradient by up to a quarter, or by 0.04 × 10²¹ V/m² where it is small."]}, "run_times": {"this_property": ["Our DFT code, r²SCAN single point with electric field gradients (4 atoms, 18,000 k-points): 3.5 min on 4 vCPUs (Intel Xeon).", "Our DFT code, r²SCAN single point with electric field gradients on a coarser k-mesh as a check (4 atoms, 6,400 k-points): 62 s on 4 vCPUs (Intel Xeon).", "Our DFT code, r²SCAN single point (4 atoms, 3,456 k-points): 35 s on 4 vCPUs (AMD EPYC).", "Together these used 20 vCPU-minutes."]}}